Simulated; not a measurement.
{"formula": "BaBi2F12", "space_group": "P-1", "property": "dielectric response", "method": {"name": "r²SCAN perturbation theory for the field, and r²SCAN+rVV10 finite displacements for the vibrations, at 0 K", "program": "dft", "known_error": "In our tests of r²SCAN on salts of Pb or Bi, without spin–orbit coupling, the static permittivity was typically 17% from the measured one and up to 68% (12 crystals), and no electronic permittivity under 10 was compared with a measurement."}, "notes": ["The indices and the reflectance, at normal incidence, hold well below the gap and above the vibrations, and the polarisability is by Clausius and Mossotti's relation. A single permittivity is a mean over directions, and the single index and the reflectance follow from the mean electronic permittivity. The principal indices are listed lowest first, and the birefringence is their spread.", "Tensors have x along a and y in the plane of a and b, and a Born tensor is that of the atom at its site's listed position, with a row for each direction of the field. An element's sites are numbered in the structure's order.", "The listed frequencies are harmonic, at Γ and transverse, with each degenerate set given once. Stability away from Γ wasn't calculated.", "The remaining notes are on the crystal's structure and ground state.", "The gap of a halide in r²SCAN+rVV10 is typically 25 to 35% too narrow, by our tests."], "caution": "The crystal's structure or ground state is in some doubt; see the notes after the results.", "values": {"static_permittivity": 7.1, "electronic_permittivity": 2.53, "ionic_permittivity": 4.57, "refractive_index": 1.59, "principal_refractive_indices": [1.577, 1.584, 1.611], "birefringence": 0.034, "reflectance_below_the_gap": 0.052, "electronic_polarisability_Å3_per_formula_unit": 17.3, "static_permittivity_tensor": [[7.17, 0.12, -0.14], [0.12, 7.36, -0.09], [-0.14, -0.09, 6.78]], "electronic_permittivity_tensor": [[2.51, 0.01, -0.03], [0.01, 2.53, -0.04], [-0.03, -0.04, 2.56]], "born_charges_e": [{"site": "Ba", "mean": 2.81, "tensor": [[2.83, -0.01, -0.09], [0.16, 2.77, -0.05], [0.08, -0.07, 2.83]]}, {"site": "Bi", "mean": 4.1, "tensor": [[3.93, 0.11, -0.1], [0.02, 4.14, -0.08], [-0.24, -0.04, 4.23]]}, {"site": "F1", "mean": -1.04, "tensor": [[-1.12, 0.13, 0.42], [0.18, -0.99, -0.1], [0.35, -0.1, -1.0]]}, {"site": "F2", "mean": -0.91, "tensor": [[-0.81, -0.24, 0.18], [-0.23, -1.09, 0.17], [0.12, 0.06, -0.84]]}, {"site": "F3", "mean": -0.76, "tensor": [[-0.63, 0.06, -0.09], [0.05, -0.7, 0.17], [-0.08, 0.2, -0.95]]}, {"site": "F4", "mean": -0.79, "tensor": [[-0.89, 0.13, 0.17], [0.11, -0.65, -0.11], [0.21, -0.12, -0.83]]}, {"site": "F5", "mean": -0.98, "tensor": [[-0.86, -0.32, -0.27], [-0.36, -1.22, -0.32], [-0.2, -0.29, -0.87]]}, {"site": "F6", "mean": -1.02, "tensor": [[-1.03, 0.14, -0.26], [0.15, -0.88, 0.29], [-0.21, 0.32, -1.16]]}], "infrared_active_frequencies_cm-1": [70, 84, 90, 106, 118, 135, 154, 166, 179, 187, 199, 206, 240, 257, 267, 452, 474, 534, 538, 584, 598], "permittivity_that_each_adds": [0.63, 0.82, 0.29, 0.71, 0.14, 0.05, 0.11, 0.06, 0.27, 0.42, 0.22, 0.19, 0.08, 0.18, 0.03, 0.08, 0.06, 0.06, 0.11, 0.04, 0.04], "other_optical_frequencies_cm-1": [54, 63, 78, 107, 134, 146, 156, 172, 187, 197, 215, 234, 265, 270, 278, 463, 487, 539, 550, 584, 608], "highest_polar_longitudinal_frequency_cm-1": 617}, "structure": {"cell": {"a": 4.957, "b": 4.97, "c": 9.002, "alpha": 102.12, "beta": 91.42, "gamma": 97.22}, "sites": [["Ba", "1a", 0, 0, 0], ["Bi", "2i", 0.4047, 0.3083, 0.7122], ["F", "2i", 0.1116, 0.4605, 0.8519], ["F", "2i", 0.1667, 0.9466, 0.7056], ["F", "2i", 0.2351, 0.406, 0.5352], ["F", "2i", 0.2933, 0.8642, 0.3908], ["F", "2i", 0.3693, 0.3193, 0.2177], ["F", "2i", 0.4555, 0.7808, 0.0888]], "relaxed_in": "r²SCAN+rVV10", "starting_structure": "a guess, made by putting other elements into another crystal's structure, and relaxing or resizing it with learned potentials"}, "ground_state": {"method": "r²SCAN+rVV10", "program": "dft", "energy_above_hull_meV_per_atom": 0, "magnetic_order": "none"}, "notes_on_the_results": {"notes": ["Light that passes straight through the layers has indices of 1.583 and 1.591, which differ by 0.008.", "For a field straight across the layers the static permittivity is 6.78. Of the 4.57 that the ions add to the mean permittivity, 0.82 comes from the vibration at 84 cm⁻¹ (kinetic energy 50% Ba and 46% F), 0.71 from that at 106 cm⁻¹ (68% F and 31% Ba) and 0.63 from that at 70 cm⁻¹ (63% Ba and 28% F). The polar vibrations' mean frequency, weighted by what each adds and taken over inverse squares, is 107 cm⁻¹.", "The lowest optical vibration's kinetic energy is 66% Bi and 34% F, and the highest one's 89% F and 11% Bi.", "The structure's symmetry forbids piezoelectricity.", "The remaining notes are on the crystal's structure and ground state.", "Learned potentials relaxed some other structures of this formula and put them higher, and DFT didn't calculate them, so one may still be lower."]}, "run_times": {"this_property": ["r²SCAN+rVV10 finite-difference Γ-point phonons with their ground state (15 atoms, 48 k-points): 3.9 min on 16 vCPUs (Intel Xeon).", "r²SCAN DFPT permittivity and Born charges with their ground state (15 atoms, 48 k-points, further k-points of its own for the field's response): 15 s on 16 vCPUs (AMD EPYC).", "Together these used 66 vCPU-minutes."]}}